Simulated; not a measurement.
{"formula": "Rb2PaMoO6", "space_group": "I4/mmm", "property": "orbital make-up of the electronic states", "method": {"name": "r²SCAN, with Löwdin's projections of the states", "program": "our DFT code", "known_error": "In our tests on 61 crystals, our DFT code and VASP agreed within 0.05 eV on a centre and 1 point on a share nine times in ten, but another choice of orbitals often changes a share by 10 to 60% of itself, and typically moves a centre by 0.1 eV, or by 0.3 for an early metal's d and 0.7 for a metal's p."}, "notes": ["Our DFT code projects the states on free atoms' orbitals, made orthogonal by Löwdin's method, and our own script averages over energy, so counts and shares are approximate.", "A shell's centre is the mean energy of the middle 80% of its filled states, over all its element's atoms, and its marks are the means around their 10% and 90% points. Its count includes its share of the bonds, so a formally empty shell has one too.", "What a shell has below the lowest energy that is counted, as in the 2s bands of N, O and F, is left out, so its count can be short.", "Energies are from the valence-band top, and states are counted down to −12 eV, or −17 for Rb 4p. A shell may have gaps between its marks, so its centre is a mean and needn't be a level. Weight in a distant band can pull a mark far out, and the centre too.", "In reality the 5f states of Pa are much changed by spin–orbit coupling and by correlation, which are left out, so their figures are only a rough guide.", "The shares of the highest filled and the lowest empty state are means over any states that are degenerate with them. Those within 0.3 eV can differ, since a flatter band nearby can outweigh that state.", "The rest of the states lies in shells that aren't named, such as most elements' outer s, or in no orbital, as between the atoms. Most metals' empty p shells aren't projected on, so their neighbours' counts and shares take in part of that weight.", "The d shell of Pa is wide enough to take in part of the neighbours' states, so its weight in the filled states can be too high.", "These states are calculated without spin–orbit coupling, which would split Rb 4p.", "The remaining notes are on the crystal's structure and ground state.", "Few compounds of Pa have been made, so a missing competing phase is likelier than usual.", "r²SCAN can choose the wrong magnetic order, or give one to a crystal that really has none."], "caution": "The crystal's structure or ground state is in some doubt; see the notes after the results.", "structure": {"cell": {"a": 5.917, "c": 8.457}, "sites": [["Rb", "4d", 0, 0.5, 0.25], ["Pa", "2a", 0, 0, 0], ["Mo", "2b", 0, 0, 0.5], ["O", "4e", 0, 0, 0.2778], ["O", "8h", 0.2549, 0.2549, 0]], "relaxed_in": "r²SCAN", "starting_structure": "a calculated one from the Alexandria database"}, "values": {"filled_shells": {"Rb 4p": {"electrons_per_atom": 5.9, "centre_eV": -10.54, "lower_mark_eV": -10.7, "upper_mark_eV": -9.7}, "Pa 6d": {"electrons_per_atom": 1.7, "centre_eV": -4.71, "lower_mark_eV": -8.4, "upper_mark_eV": -3.1}, "Pa 5f": {"electrons_per_atom": 1.6, "centre_eV": -3.51, "lower_mark_eV": -5.2, "upper_mark_eV": -2.0}, "Mo 4d": {"electrons_per_atom": 3.5, "centre_eV": -4.8, "lower_mark_eV": -6.6, "upper_mark_eV": -0.2}, "O 2p": {"electrons_per_atom": 4.8, "centre_eV": -3.86, "lower_mark_eV": -5.9, "upper_mark_eV": -2.4}}, "shares_within_0.3_eV_of_the_valence_band_top_percent": {"Mo 4d": 59, "O 2p": 25, "Pa 5f": 8, "Pa 6d": 5, "the rest": 3}, "shares_within_0.3_eV_of_the_conduction_band_bottom_percent": {"Mo 4d": 59, "O 2p": 19, "Pa 6d": 13, "Pa 5f": 8, "the rest": 3}, "shares_of_the_highest_filled_state_percent": {"Mo 4d": 56, "O 2p": 29, "Pa 5f": 9, "Pa 6d": 4, "the rest": 2}, "shares_of_the_lowest_empty_state_percent": {"Mo 4d": 62, "Pa 6d": 19, "O 2p": 17, "the rest": 2}}, "ground_state": {"method": "r²SCAN", "program": "our DFT code", "energy_above_hull_meV_per_atom": 93, "magnetic_order": "antiferromagnetic"}, "notes_on_the_results": {"notes": ["The highest energy at which Rb 4p holds most of the states is −10.34 eV, and the next band begins 3.15 eV above that.", "The remaining notes are on the crystal's structure and ground state.", "Without a U, the gap in r²SCAN of a compound with moments on an open d shell can be several times too narrow."]}, "run_times": {"this_property": ["Our DFT code, r²SCAN single point with density of states (20 atoms, 100 k-points, 700-point k-mesh for the density of states, spin-polarised): 2.3 min on 16 vCPUs (Intel Xeon)."]}}